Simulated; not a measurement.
{"formula": "Cs3Rb2PuF9", "space_group": "P-3m1", "property": "relaxed structure and formation energy", "method": {"name": "r²SCAN", "program": "dft", "known_error": "On compounds of Pa to Cm in our tests, with or without rVV10, it missed over 50 measured formation enthalpies by 0.07 to 0.08 eV per atom and 147 volumes by 2.2% on average."}, "notes": ["A learned potential took the relaxation's first steps, and DFT finished it. No distortion of lower symmetry was looked for, except any that an order of spins or orbitals brings, so the crystal may be unstable against one.", "The values with spin–orbit coupling rest on a further run, with no atom moved and the spins started along c. All the others leave it out. With Pa to Cm we haven't tested the coupling's effect on the formation energy against measurement, and it can differ much between functionals and between programs.", "The hull is built from a list of measured and predicted phases of these elements, in the same method. Most of those were relaxed by a learned potential and then loosely by DFT, which in a few left the potential's cell as it was.", "In our tests the cohesive energies of Th to Cm missed by up to 1 eV per atom.", "The density takes Pu's mass number as 244.", "A label such as Cs1 counts that element's sites, in the structure's order.", "The formation energy is relative to bcc Cs, bcc Rb, distorted δ-Pu (not its usual form, antiferromagnetic in r²SCAN, unlike the real metal) and F₂ molecules.", "Our list of phases has no other structure of this formula, so none was compared.", "A partly filled 5f shell has several states in r²SCAN, and a calculation can end in one that is up to 0.1 eV per atom above the lowest, with another gap and another ranking of the magnetic orders.", "The moments on plutonium are the spins alone, without the orbital moment, which opposes the spin and is usually as large or larger. The real moments on plutonium, and their order, may be quite different, or they may vanish.", "Plutonium has no stable isotope, so this crystal is radioactive.", "r²SCAN can choose the wrong magnetic order, or give one to a crystal that really has none."], "caution": "Some of these results are doubtful; see the notes after them.", "values": {"formation_energy_eV_per_atom": -3.239, "energy_above_hull_meV_per_atom": 54, "cohesive_energy_eV_per_atom": 4.22, "band_gap_eV": 1.46, "gap_is_direct": true, "least_direct_gap_eV": 1.46, "density_g_per_cm3": 4.31, "volume_Å3_per_atom": 25.27, "magnetic_order": "ferromagnetic", "kind_of_order_is_decided_in_this_method": false, "net_moment_μB_per_formula_unit": 4.0, "formation_energy_with_spin_orbit_eV_per_atom": -3.251, "band_gap_with_spin_orbit_eV": 1.52, "dimensions_of_bonding": 3, "is_polar": false, "nearest_neighbours_Å": {"Pu–F": 2.16, "Rb–F": 2.67, "Cs–F": 2.86}, "neighbours": {"Cs1": "12 F (6 at 3.48 and 6 at 3.53 Å) [CsF₁₂ cuboctahedron]", "Cs2": "9 F (3 at 2.86 and 6 at 3.70 Å) [3 more F at 4.43 Å]", "Rb": "6 F (3 at 2.67 and 3 at 2.73 Å) [RbF₆ octahedron, angles 83 to 99°]", "Pu": "6 F at 2.16 Å [PuF₆ octahedron, angles 85 to 95°]", "F1": "2 Rb at 2.67 Å and 4 Cs (2 at 2.86 and 2 at 3.53 Å)", "F2": "1 Pu at 2.16 Å, 1 Rb at 2.73 Å and 3 Cs (1 at 3.48 and 2 at 3.70 Å)"}, "shortest_distances_of_other_pairs_Å": {"Cs–Rb": 3.73}, "lowest_mixture_of_other_formulas": [{"formula": "Cs3PuF7", "space_group": "Cm", "share_of_atoms": 0.733, "formation_energy_eV_per_atom": -3.447, "structure_is_by_analogy": true}, {"formula": "RbF", "space_group": "Fm-3m", "share_of_atoms": 0.267, "formation_energy_eV_per_atom": -2.87, "structure_is_from": "the Materials Project"}], "energy_above_that_mixture_meV_per_atom": 54}, "structure": {"cell": {"a": 7.06, "c": 8.781}, "sites": [["Cs", "1a", 0, 0, 0], ["Cs", "2d", "1/3", "2/3", 0.2283], ["Rb", "2d", "1/3", "2/3", 0.804], ["Pu", "1b", 0, 0, 0.5], ["F", "3e", 0.5, 0, 0], ["F", "6i", 0.1377, 0.8623, 0.6534]], "relaxed_in": "r²SCAN", "before_relaxation": {"source": "a calculated one from the Alexandria database", "space_group": "P-3m1", "cell": {"a": 7.198, "c": 8.8}, "sites": [["Cs", "1a", 0, 0, 0], ["Cs", "2d", "1/3", "2/3", 0.229], ["Rb", "2d", "1/3", "2/3", 0.8018], ["Pu", "1b", 0, 0, 0.5], ["F", "3e", 0.5, 0, 0], ["F", "6i", 0.1386, 0.8614, 0.6469]]}}, "notes_on_the_results": {"notes": ["The magnetic order is undecided, since the lowest states are too close to rank with confidence. The spins lie 7.1 Å or more apart and hardly couple, so they would be paramagnetic at all but the lowest temperatures.", "The band gap is direct, at L. Both edges of the gap belong to the majority spin. The valence bands are as high at K, to within 0.01 eV. The conduction bands are as low at A, to within 0.01 eV. r²SCAN puts the filled 5f levels of plutonium too high and the empty ones too low, so the real gap may be much wider than r²SCAN's, as it was by 1.5 to 2 eV in our tests of three dioxides."]}, "run_times": {"relaxation_and_ground_state": ["The learned potential PET-OMat, first guess at the structure, which DFT may not use (15 atoms): 10 s on 4 vCPUs (Intel Xeon).", "r²SCAN single point, 5 runs (spin-polarised): from 20 s (15 atoms, 36 k-points, light settings) to 27 s (15 atoms, 48 k-points, light settings) on 4 vCPUs, summing to 1.9 min.", "r²SCAN single point, 5 runs (spin-polarised): from 12 s (30 atoms, 18 k-points, light settings) to 65 s (30 atoms, 72 k-points) on 16 vCPUs (Intel Xeon), summing to 2.5 min.", "r²SCAN relaxation (15 atoms, 36 k-points, spin-polarised, 7 steps): 56 s on 16 vCPUs (Intel Xeon).", "r²SCAN single point with band energies, 2 runs (15 atoms, 144 k-points, spin-polarised): 30 s (bands at 25 k-points) and 35 s (bands at 16 k-points) on 16 vCPUs (Intel Xeon).", "r²SCAN single point with band energies (15 atoms, 18 k-points, bands at 13 k-points, spin-polarised): 55 s on 4 vCPUs (Intel Xeon).", "r²SCAN+SOC single point with band energies (15 atoms, 18 k-points, bands at 13 k-points): 81 s on 16 vCPUs (Intel Xeon).", "Together these used 1.8 vCPU-hours."]}}